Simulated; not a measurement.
{"formula": "MgSbS2Br", "space_group": "C2/m", "property": "one free layer's structure and bands, and the energy to peel it off the crystal", "method": {"name": "r²SCAN+rVV10, with HSE06 for the gap that is marked so", "program": "dft", "known_error": "In our tests its exfoliation energies lay within the wide scatter of measurements for three crystals and 35% under the one measurement for a fourth, the gaps of 11 monolayers were on average a fifth narrower than tunnelling spectra give on a substrate (which itself narrows them), and the ionisation energies of three dichalcogenides were within 0.15 eV of the usual values on a substrate, so that with the narrow gaps their affinities came out 0.4 to 0.6 eV too large, while wide-gap BN's ionisation energy was 1.5 eV too small. Those tests were all without HSE06."}, "notes": ["Energies are for each Å² that the layer has in the crystal.", "X lies along the layer's a, and Y along its b.", "The layer's other figures leave out spin–orbit coupling.", "The layer was relaxed with about 14 Å of vacuum between its images, keeping its symmetry, and wasn't tested for distortions or unstable vibrations. Its cell is converged to about 0.3% by its stress, with any steps made between relaxations in fixed cells.", "The space group and the ground state are the bulk crystal's, as are the sizes of the errors in the later notes, though their warnings about the method hold for the layer too.", "The remaining notes are on the crystal's structure and ground state.", "The gap in r²SCAN+rVV10 is typically 20 to 30% too narrow, by our tests."], "caution": "Some of these results are doubtful; see the notes after them.", "structure": {"free_layer": {"layer_group_in_its_standard_setting": "p2/m11", "cell": {"a": 3.702, "b": 10.589, "gamma": 90.0}, "columns": ["element", "x", "y", "height_Å"], "atoms": [["Mg", 0.0, 0.0, 0.0], ["Mg", 0.0, 0.5, 0.0], ["Sb", 0.5, 0.7927, -2.135], ["Sb", 0.5, 0.2073, 2.135], ["S", 0.5, 0.0141, -1.787], ["S", 0.0, 0.75, -0.468], ["S", 0.0, 0.25, 0.468], ["S", 0.5, 0.9859, 1.787], ["Br", 0.5, 0.4649, -1.798], ["Br", 0.5, 0.5351, 1.798]], "relaxed_in": "r²SCAN+rVV10"}, "bulk_crystal": {"cell": {"a": 12.613, "b": 3.835, "c": 9.605, "beta": 91.29}, "sites": [["Mg", "2a", 0, 0, 0], ["Mg", "2c", 0, 0, 0.5], ["Sb", "4i", 0.2926, 0, 0.1909], ["S", "4i", 0.0736, 0, 0.7568], ["S", "4i", 0.3608, 0, 0.9508], ["Br", "4i", 0.3671, 0, 0.5674]], "relaxed_in": "r²SCAN+rVV10", "starting_structure": "a calculated one, made by putting other elements into a structure from the Materials Project or the Crystallography Open Database and relaxing it with the learned potential PET-OMat"}}, "values": {"exfoliation_energy_meV_per_Å2": 44.2, "exfoliation_energy_meV_per_atom": 163, "exfoliation_energy_without_relaxing_the_layer_meV_per_Å2": 61.5, "layer_band_gap_eV": 2.02, "layer_gap_is_direct": null, "layer_least_direct_gap_eV": 2.04, "layer_least_direct_gap_at": "Γ", "layer_band_gap_hse06_eV": 2.57, "layer_band_gap_with_spin_orbit_eV": 2.0, "layer_ionisation_energy_eV": 6.22, "layer_electron_affinity_eV": 4.2, "layer_magnetic_order": "none", "layer_thickness_between_outermost_nuclei_Å": 4.27, "layer_strain_when_freed_percent": {"least": -3.5, "greatest": 10.2}, "layer_spacing_in_the_crystal_Å": 6.3, "shortest_contact_between_layers_Å": 3.03}, "ground_state": {"method": "r²SCAN+rVV10", "program": "dft", "energy_above_hull_meV_per_atom": 0, "magnetic_order": "none"}, "notes_on_the_results": {"notes": ["The layer's gap comes out indirect, with its valence top at a point 0.2 of the way from Γ to X and its conduction bottom at Γ, but by under 0.1 eV, too little for the method to settle.", "In HSE06, by the DFT code, at the same positions and without spin–orbit coupling, the layer's gap is 2.57 eV, direct or nearly so. The crystal's gap in HSE06 is 2.63 eV.", "In the DFT code's r²SCAN+rVV10, the layer's gap is 2.00 eV with spin–orbit coupling and 2.02 eV without.", "The shortest contact between the crystal's layers is Sb–S, which may be partly a chemical bond, unlike those in the van der Waals crystals of our tests.", "The longer bonds between the layers would make the crystal count as three-dimensional if all were about 0.1 Å shorter, so calling it layered says little about how firmly the layers hold."]}, "run_times": {"this_property": ["r²SCAN+rVV10 single point, 16 runs (10 atoms): from 10 s (10 k-points, cell with vacuum) to 19 s (18 k-points, cell with vacuum) on 4 vCPUs, summing to 4.4 min.", "r²SCAN+rVV10 single point (10 atoms, 90 k-points): 10 s on 16 vCPUs (Intel Xeon).", "r²SCAN+rVV10 relaxation in a fixed cell, 8 runs (10 atoms, 18 k-points, cell with vacuum): from 11 s (8 steps) to 13 s (7 steps) on 16 vCPUs, summing to 91 s.", "r²SCAN+rVV10 single point with band energies, 6 runs (10 atoms, cell with vacuum): from 7 s to 19 s (both of those: 18 k-points, bands at 28 k-points) on 16 vCPUs, summing to 69 s.", "r²SCAN+rVV10 single point with band energies, 4 runs (10 atoms, cell with vacuum): from 16 s to 25 s (both of those: 18 k-points, bands at 10 k-points) on 4 vCPUs (AMD EPYC), summing to 83 s.", "HSE06 single point with band energies (10 atoms, 18 k-points, bands at 7 k-points, cell with vacuum): 14 s on 32 vCPUs (AMD EPYC).", "HSE06 single point with band energies (10 atoms, 48 k-points, bands at 3 k-points): 17 s on 16 vCPUs (AMD EPYC).", "r²SCAN+rVV10+SOC single point with band energies (10 atoms, 10 k-points, bands at 13 k-points, cell with vacuum): 17 s on 16 vCPUs (Intel Xeon).", "Together these used 85 vCPU-minutes."]}}